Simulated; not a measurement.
{"formula": "BaPdHfSe3", "space_group": "Cmcm", "property": "refractive index and optical absorption", "method": {"name": "r²SCAN by independent particles, moved to HSE06's gap, without excitons, local fields, phonons or spin–orbit coupling", "program": "dft"}, "caution": "Some of these results are doubtful; see the notes after them.", "structure": {"cell": {"a": 4.011, "b": 14.12, "c": 10.19}, "sites": [["Ba", "4c", 0, 0.2482, 0.25], ["Pd", "4c", 0, 0.5396, 0.25], ["Hf", "4a", 0, 0, 0], ["Se", "4c", 0, 0.9271, 0.25], ["Se", "8f", 0, 0.369, 0.5388]], "relaxed_in": "r²SCAN", "starting_structure": "a calculated one from the Alexandria database"}, "values": {"refractive_index_at_589_nm": null, "onset_of_direct_absorption_at_1_per_μm_eV": null}, "ground_state": {"method": "r²SCAN", "program": "dft", "energy_above_hull_meV_per_atom": 98, "magnetic_order": "none"}, "notes_on_the_results": {"notes": ["The unshifted direct gap is under 0.15 eV. The dipoles grow as one over that gap, and a shift doesn't shrink them, so the absorption near the edge can be far too high. So none of the figures in these notes is given as a value.", "Optical spectrum by independent particles, in the DFT code with r²SCAN, without excitons, local fields, phonons or spin–orbit coupling. Every transition is moved up by 0.39 eV, which makes the least direct gap 0.51 eV, as in HSE06. The band gap in HSE06 is 0.48 eV, and without phonons nothing is absorbed between the two.", "The transition across r²SCAN's least direct gap, at Γ, is weak: its Kane energy 2|p|²/m is 0.15 eV, as a mean over polarisations (0.44 along a, 0.00 along b and 0.00 along c). The first one at that point whose mean Kane energy is 1 eV or more lies 1.58 eV higher.", "Averaged over polarisations, absorption reaches 1 per μm (10⁴ cm⁻¹) at 0.51 eV, which is 0.03 eV above the band gap of 0.48 eV, and 10 per μm at 2.09 eV. At 589 nm (2.10 eV) it is 11 per μm.", "Some polarisation reaches 1 per μm at 0.51 eV, and at 1.37 eV all of them do, a spread of 0.86 eV. By axis, it is first reached at 0.51 eV along a, 1.37 eV along b and 0.83 eV along c.", "Up to 8 eV, the mean ε₂, smoothed by 0.1 eV, has peaks of 3.3 at 0.6 eV, 12 at 2.9 eV, 8.1 at 4.1 eV and 8.3 at 6.9 eV.", "With the ions held, the mean permittivity is 11.93 in the static limit, for a long-wave index of 3.45 and a birefringence of 0.899. At 589 nm the mean refractive index is 4.20 (3.80 along a, 3.24 along b and 5.29 along c), with a birefringence of 2.042. That photon's energy lies above the direct gap, so the index there is the real part of a complex one, and can change fast with the wavelength. The mean index doesn't rise from 656 nm to 486, where it is 3.57 and 3.47, so it has no Abbe number.", "Sunlight (AM1.5G) offers 66.8 mA/cm² above the band gap of 0.48 eV, of which a film 500 nm thick on a mirror, with no reflection at its front, absorbs 64.8. With only the radiative loss of a perfect absorber with that gap, the film's efficiency would be 13.2%.", "The shift exceeds the gap that it corrects, so the strength of the absorption near the edge is uncertain.", "The remaining notes are on the crystal's structure and ground state.", "In r²SCAN, a gap as narrow as this crystal's is often half the real one, or less."], "on_the_method": {"known_error": "Our tests don't cover a spectrum that fails its checks."}}, "run_times": {"this_property": ["HSE06 single point with band energies, 2 runs (12 atoms, 81 k-points): 58 s (bands at 4 k-points) and 82 s (bands at 5 k-points) on 16 vCPUs (Intel Xeon).", "HSE06 single point (12 atoms, 81 k-points): 45 s on 16 vCPUs (Intel Xeon).", "r²SCAN single point with independent-particle optics (12 atoms, 120 k-points, 60-point k-mesh for the optics, 186 bands, k·p interpolation between the k-points): 2.3 min on 4 vCPUs (Intel Xeon).", "r²SCAN single point with independent-particle optics (12 atoms, 120 k-points, 1 k-point for the optics, 46 empty bands): 54 s on 4 vCPUs (Intel Xeon).", "Together these used 62 vCPU-minutes."]}}